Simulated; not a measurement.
{"formula": "KCrH2F6", "space_group": "C2/c", "property": "relaxed structure and formation energy", "method": {"name": "r²SCAN+U (U = 1 eV on Cr)", "program": "dft", "known_error": "On oxides and halides with a U in our tests, it missed measured formation enthalpies by 0.03 eV per atom and volumes by 1% on average. Its competing phases and elements may have used any of our builds. Put on one zero, their energies agreed within 0.13 meV per atom in nine of ten, but about one magnetic run in fifty ended in another state."}, "notes": ["The hull is built from a list of measured and predicted phases of these elements, in the same method. Most of those were relaxed by a learned potential and then loosely by DFT, which in a few left the potential's cell as it was.", "The energies of the metals with a U, and of O₂, F₂ and Cl₂, each have a shift that is fitted to measured formation enthalpies.", "In our tests on fluorides of Cr and Co, the method favoured the metal's higher valence by about 0.2 eV per metal atom, which bears on the energy above the hull.", "The formation energy leaves out zero-point energy, which matters with so much hydrogen.", "A label such as F1 counts that element's sites, in the structure's order.", "The formation energy is relative to bcc K, Cr's fitted energy, H₂ molecules and F₂'s fitted energy.", "Our list of phases has no other structure of this formula, so none was compared.", "In our tests on five chlorides and bromides, the gap in r²SCAN with a U was up to 1.5 eV too narrow. We have tested no fluoride, whose gap may be several eV too narrow.", "r²SCAN+U can choose the wrong magnetic order, or give one to a crystal that really has none."], "caution": "Some of these results are doubtful; see the notes after them.", "structure": {"cell": {"a": 10.363, "b": 9.545, "c": 5.451, "beta": 74.84}, "sites": [["K", "4e", 0, 0.1561, 0.25], ["Cr", "4e", 0, 0.573, 0.25], ["H", "8f", 0.141, 0.1616, 0.6923], ["F", "8f", 0.095, 0.4276, 0.016], ["F", "8f", 0.113, 0.289, 0.5643], ["F", "8f", 0.1404, 0.0781, 0.7935]], "relaxed_in": "r²SCAN+U (U = 1 eV on Cr)", "before_relaxation": {"source": "a calculated one from the Alexandria database", "space_group": "C2/c", "cell": {"a": 8.999, "b": 10.005, "c": 5.747, "beta": 94.44}, "sites": [["K", "4e", 0, 0.1632, 0.25], ["Cr", "4e", 0, 0.5691, 0.25], ["H", "8f", 0.1497, 0.154, 0.6727], ["F", "8f", 0.098, 0.4238, 0.0747], ["F", "8f", 0.1382, 0.2987, 0.6608], ["F", "8f", 0.1422, 0.0576, 0.6397]]}}, "values": {"formation_energy_eV_per_atom": -2.513, "energy_above_hull_meV_per_atom": 38, "band_gap_eV": 3.58, "gap_is_direct": true, "least_direct_gap_eV": 3.58, "density_g_per_cm3": 2.64, "volume_Å3_per_atom": 13.01, "magnetic_order": "ferromagnetic", "kind_of_order_is_decided_in_this_method": false, "net_moment_μB_per_formula_unit": 3.0, "dimensions_of_bonding": 2, "is_polar": false, "nearest_neighbours_Å": {"H–F": 0.97, "Cr–F": 1.87, "K–F": 2.64}, "neighbours": {"K": "8 F (4 at 2.64, 2 at 2.71 and 2 at 2.94 Å)", "Cr": "6 F (2 at 1.87, 2 at 1.95 and 2 at 1.97 Å) [CrF₆ octahedron, angles 77 to 102°]", "H": "1 F at 0.97 Å, facing 1 F at 1.47 Å (F–H···F 168°)", "F1": "2 Cr at 1.95 and 1.97 Å (103° apart) and 1 K at 2.94 Å", "F2": "1 H at 1.47 Å (bonded to another atom), 1 Cr at 1.87 Å and 1 K at 2.64 Å", "F3": "1 H at 0.97 Å and 2 K at 2.64 and 2.71 Å (K–F–K 98°)"}, "shortest_distances_of_other_pairs_Å": {"Cr–Cr": 3.06, "K–Cr": 3.76}, "lowest_mixture_of_other_formulas": [{"formula": "KH3F4", "space_group": "R-3c", "share_of_atoms": 0.533, "formation_energy_eV_per_atom": -2.094, "structure_is_from": "the Materials Project"}, {"formula": "CrF3", "space_group": "R-3c", "share_of_atoms": 0.267, "formation_energy_eV_per_atom": -3.044, "structure_is_from": "the Materials Project"}, {"formula": "KCrF4", "space_group": "Pnma", "share_of_atoms": 0.2, "formation_energy_eV_per_atom": -3.113, "structure_is_from": "the Materials Project"}], "energy_above_that_mixture_meV_per_atom": 38}, "notes_on_the_results": {"notes": ["DFT reaches this structure both by itself and after a learned potential has taken the relaxation's first steps. No distortion of lower symmetry was looked for, except any that an order of spins or orbitals brings, so the crystal may be unstable against one.", "The crystal's relaxation moved far from the starting structure.", "Through its 6 F, Cr shares edges with 2 Cr. That count leaves out K.", "The strongest bonds, judged by their lengths, form layers, and the shortest contact between those is H–F at 2.61 Å. Between atoms other than H it is F–F at 2.84 Å.", "The magnetic order is undecided, since the lowest states are too close to rank with confidence.", "Occupations of the d shells' natural orbitals, out of 1 for each spin, with U = 1 eV on Cr: Cr, majority 0.98, 0.97 × 2, 0.25, 0.23 and minority 0.20, 0.19, 0.09, 0.08 × 2.", "The band gap is direct, at the zone-boundary point k = (0.5, 0.5, 0). Both edges of the gap belong to the majority spin. The conduction bands are as low at the zone-boundary point k = (1, 0, 0), to within 0.01 eV. Here k is in the reciprocal axes of the conventional cell."]}, "run_times": {"relaxation_and_ground_state": ["The learned potential PET-OMat, first guess at the structure, which DFT may not use (20 atoms): 19 s on 4 vCPUs (AMD EPYC).", "r²SCAN+U single point, 8 runs (20 atoms): from 5 s (24 k-points, light settings) to 8 s (24 k-points, spin-polarised, light settings) on 4 vCPUs (AMD EPYC), summing to 55 s.", "r²SCAN+U single point, 16 runs (spin-polarised, light settings): from 4 s (40 atoms, 12 k-points) to 9 s (40 atoms, 48 k-points) on 16 vCPUs (AMD EPYC), summing to 89 s.", "r²SCAN+U relaxation, 9 runs (spin-polarised): from 5 s (20 atoms, 40 k-points, 2 steps) to 49 s (80 atoms, 48 k-points, 3 steps) on 16 vCPUs (AMD EPYC), summing to 2.5 min.", "r²SCAN+U single point with band energies, 2 runs (20 atoms, 192 k-points, spin-polarised): 13 s (bands at 40 k-points) and 15 s (bands at 88 k-points) on 16 vCPUs (AMD EPYC).", "Together these used 76 vCPU-minutes."]}}